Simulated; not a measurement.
{"formula": "Mg6Rh5Bi", "space_group": "Immm", "property": "plasma frequency and Fermi velocity", "method": {"name": "r²SCAN", "program": "The DFT code and BoltzTraP2 26.3.1", "known_error": "In our tests on 28 metals, its plasma frequencies missed the measured ones by 13% in the median and were mostly too high, most of all in the magnets Fe and FeSn, at 1.7 and 2.6 times the measured."}, "notes": ["BoltzTraP2 interpolated the bands from 454 irreducible k-points. The sums over the Fermi surface are at 300 K, without spin–orbit coupling. The plasma frequency is Drude's, unscreened. All electrons are taken to have one mean free path λ, which isn't calculated. Correlations that make electrons heavier are left out."], "structure": {"cell": {"a": 4.409, "b": 6.711, "c": 12.987}, "sites": [["Mg", "4g", 0, 0.2095, 0], ["Mg", "8l", 0, 0.2744, 0.3232], ["Rh", "2b", 0, 0.5, 0.5], ["Rh", "4i", 0, 0, 0.173], ["Rh", "4j", 0.5, 0, 0.347], ["Bi", "2c", 0.5, 0.5, 0]], "relaxed_in": "r²SCAN", "starting_structure": "a calculated one from the Alexandria database"}, "values": {"plasma_frequency_eV": 4.19, "rms_fermi_velocity_1e5_m_per_s": 5.93, "resistivity_times_mean_free_path_1e-16_ohm_m2": 18.5, "lowest_plasma_frequency_eV": 3.49, "highest_plasma_frequency_eV": 5.2, "resistivity_times_mean_free_path_along_best_axis_1e-16_ohm_m2": 11.8, "resistivity_times_mean_free_path_along_worst_axis_1e-16_ohm_m2": 26.9}, "ground_state": {"method": "r²SCAN", "program": "dft", "energy_above_hull_meV_per_atom": 42, "magnetic_order": "none"}, "notes_on_the_results": {"notes": ["The plasma frequency is 5.20 eV along b, 3.67 along a and 3.49 along c, with a root mean square of 4.19. On their own k-mesh, these sums have 0.31 states per eV and atom at the Fermi level.", "The resistivity times λ is 11.8 × 10⁻¹⁶ Ω m² along b, 25.1 along a and 26.9 along c, with a harmonic mean of 18.5."]}, "run_times": {"this_property": ["r²SCAN single point with band energies, 5 runs (12 atoms, 243 k-points): from 9 s (bands at 77 k-points) to 19 s (bands at 320 k-points) on 16 vCPUs (AMD EPYC), summing to 66 s.", "BoltzTraP2, band interpolation and Boltzmann transport, 3 runs (12 atoms, 6 bands): from 5 s (77 irreducible k-points) to 10 s (454 irreducible k-points) on 4 vCPUs (AMD EPYC), summing to 22 s.", "Together these used 19 vCPU-minutes."]}}